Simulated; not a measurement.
{"formula": "Li3SbO4", "space_group": "P2/c", "property": "point defect", "of": {"defect": "Ni on Li's site", "site": ["Li", "2e", 0, 0.6469, 0.25]}, "method": {"name": "HSE06 supercell at one k-point, with the atoms held where r²SCAN left them after a search in PBEsol, and corrected for its size", "program": "VASP 6.6.1, with our DFT code for the band gap and the permittivities, and pydefect 0.10.1 for the correction", "known_error": "Twelve levels of V to Ni in five semiconductors, none an oxide or halide, lay 0.2 eV too near the valence band on average and up to 0.75."}, "notes": ["VASP then ran HSE06 on six of the defect's structures and on the perfect cell, with the atoms held. Those are the states that were stable in r²SCAN or might become so, with any other spin that lay lowest in PBEsol but that neither of the two could hold, and the hybrid hasn't tested any other charge. The valence-band top is the perfect cell's highest level, moved by r²SCAN's step from its k-point to the true top, and the gap of 5.1 eV is HSE06's by our DFT code. These values leave out spin–orbit coupling, which hardly changes the ground state's gap.", "Where Ni has a partly filled d or f shell, its levels are less sure, since its structures and spins come from semilocal functionals, and a hybrid too can misplace such a shell.", "Only the nearest neighbours are listed, so longer bonds may be left out.", "The remaining notes are on the crystal's structure and ground state.", "The gap in r²SCAN is typically 20 to 30% too narrow, by our tests."], "caution": "Some of these results are doubtful; see the notes after them.", "structure": {"cell": {"a": 5.113, "b": 6.079, "c": 5.113, "beta": 108.54}, "sites": [["Li", "2e", 0, 0.0709, 0.25], ["Li", "2e", 0, 0.6469, 0.25], ["Li", "2f", 0.5, 0.8891, 0.25], ["Sb", "2f", 0.5, 0.3555, 0.25], ["O", "4g", 0.255, 0.1386, 0.0227], ["O", "4g", 0.2762, 0.3977, 0.5061]], "relaxed_in": "r²SCAN", "starting_structure": "a measured one from the Crystallography Open Database"}, "values": {"host_band_gap_eV": 5.15, "stable_charges": [2, 1, 0], "transition_levels": [{"charges": "+2/+1", "above_valence_band_eV": 0.78, "below_conduction_band_eV": 4.37}, {"charges": "+1/0", "above_valence_band_eV": 4.96, "below_conduction_band_eV": 0.18}]}, "ground_state": {"method": "r²SCAN", "program": "our DFT code", "energy_above_hull_meV_per_atom": 0, "magnetic_order": "none"}, "notes_on_the_results": {"notes": ["Charges from +3 to −1 were calculated, in a supercell of 96 atoms whose images lie 9.9 Å apart. There, at one mean-value k-point, away from Γ, VASP relaxed 28 defect structures with PBEsol, and then, with r²SCAN, the best at each charge that the defect held. A relaxation stops, often at its first step in the second functional, once it is predicted to gain under 4 meV more in the first or 8 meV in the second, and that gain is counted. One that runs out of steps may have up to 50 meV left. The size correction (after Kumagai and Oba) uses a static permittivity of 11.6 to 14.1 by axis. Of three sites it is on the one that is lowest at a charge of +1, by 0.14 and 0.26 eV in PBEsol. Its other charges were started only there, and on another site its levels may differ.", "As the Fermi level rises through the gap, the defect's charge goes from +2 to +1, then 0. (+2/+1) lies 0.78 eV above the valence-band top and 4.37 eV below the conduction-band bottom. (+1/0) lies 4.96 eV above the valence-band top and 0.18 eV below the conduction-band bottom. No negative state was found to be stable in the gap (though the crossing (0/−1) lies only 0.22 eV inside the conduction band).", "Counting from the valence-band top, the study from r²SCAN's energies, in the same gap, has (+3/+2) at 0.40 eV; (+2/+1) at 1.32 eV; (+1/0) at 4.89 eV.", "At a charge of +1, with two unpaired electrons and 86% of the atoms' spin on one Ni, it has 6 O at 2.03 to 2.14 Å, where Li had 6 O at 2.05 to 2.20 Å. At a charge of 0, with one unpaired electron and 74% of the atoms' spin on one Ni, it has 6 O at 2.06 to 2.20 Å, where Li had 6 O at 2.05 to 2.20 Å. At a charge of +2, with one unpaired electron and 78% of the atoms' spin on one Ni, it has 6 O at 1.90 to 2.14 Å, where Li had 6 O at 2.05 to 2.20 Å.", "HSE06 often makes so wide a gap too narrow, by a few tenths of an eV or, in the widest, by over 2 eV, so levels may lie further from one edge or both than is given, and one just inside the true gap may be missed."]}, "run_times": {"this_property": ["Our DFT code, r²SCAN single point (16 atoms, 60 k-points): 8 s on 4 vCPUs (Intel Xeon 6975P-C).", "Our DFT code, HSE06 single point with band energies (16 atoms, 45 k-points, bands at 2 k-points): 59 s on 16 vCPUs (Intel Xeon).", "Our DFT code, r²SCAN single point with band energies (16 atoms, 126 k-points, bands at 4 k-points): 13 s on 4 vCPUs (Intel Xeon 6975P-C).", "Our DFT code, r²SCAN DFPT Γ-point phonons, permittivity and Born charges with their ground state (16 atoms, 60 k-points, further k-points of its own for the field's response): 26 s on 16 vCPUs (AMD EPYC).", "pydefect, finite-size charge corrections, 36 runs: 1 to 4 s each on 4 vCPUs (AMD EPYC), summing to 80 s.", "Its runs, timed or not, include those on the perfect crystal, and the semilocal search for the defect's structures."]}}